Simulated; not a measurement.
{"formula": "Mg2RhAu5", "space_group": "Pbam", "property": "Mössbauer parameters", "of": {"nucleus": "197Au"}, "method": {"name": "r²SCAN", "program": "dft", "known_error": "Those of linear gold(I) were 11 to 38% too small, and those of square-planar gold(III) up to 1.9 mm/s off, most of all where the measured one is near zero."}, "notes": ["Spin–orbit coupling is left out, which can move the gradients at and beside Au. In our tests it moved some heavy elements' by next to nothing, and Bi's in Bi₂Se₃ by over half."], "structure": {"cell": {"a": 5.763, "b": 11.462, "c": 4.007}, "sites": [["Mg", "4g", 0.2365, 0.1186, 0], ["Rh", "2b", 0, 0, 0.5], ["Au", "2d", 0, 0.5, 0.5], ["Au", "4g", 0.2488, 0.8765, 0], ["Au", "4h", -0.0042, 0.2484, 0.5]], "relaxed_in": "r²SCAN", "starting_structure": "a guess, made by putting other elements into another crystal's structure, and relaxing or resizing it with learned potentials"}, "values": {"sites": {"Au1": {"isomer_shift_mm_per_s": null, "quadrupole_splitting_mm_per_s": -1.58, "Vzz_1e21_V_per_m2": -13.8, "asymmetry": 0.7, "Vzz_axis": "at 49° to its shortest bond (to Au)"}, "Au2": {"isomer_shift_mm_per_s": null, "quadrupole_splitting_mm_per_s": -1.27, "Vzz_1e21_V_per_m2": -11.5, "asymmetry": 0.49, "Vzz_axis": "along c"}, "Au3": {"isomer_shift_mm_per_s": null, "quadrupole_splitting_mm_per_s": -1.3, "Vzz_1e21_V_per_m2": -12.0, "asymmetry": 0.39, "Vzz_axis": "at 46° to its shortest bond (to Au)"}}}, "ground_state": {"method": "r²SCAN", "program": "dft", "energy_above_hull_meV_per_atom": 0, "magnetic_order": "none"}, "notes_on_the_results": {"notes": ["The parameters are for atoms at rest. Velocities are for the γ ray of 77.3 keV. The splitting has the sign of eQVzz, for the ground level's tabulated quadrupole moment Q of +547 mb (Stone, IAEA, INDC(NDS)-0833, 2021). A site's number counts its element's sites in the structure's order.", "At Au1 the isomer shift comes out as +1.56 mm/s.", "At Au2 the isomer shift comes out as +1.58 mm/s.", "At Au3 the isomer shift comes out as +1.34 mm/s.", "By Löwdin's projections in the DFT code, Au1's d orbitals hold 9.75 electrons, and dxy + dx²−y² − (dxz + dyz)/2 − dz² is +0.03, with z along the axis of Vzz; Au2's d orbitals hold 9.75 electrons, and dxy + dx²−y² − (dxz + dyz)/2 − dz² is +0.03, with z along the axis of Vzz; Au3's d orbitals hold 9.77 electrons, and dxy + dx²−y² − (dxz + dyz)/2 − dz² is +0.03, with z along the axis of Vzz. These counts move charge from anions to cations, so they compare only between sites with like neighbours, and to about 0.03 electron. A positive imbalance makes Vzz more positive, but uneven p orbitals, which aren't counted, often outweigh it.", "The isomer shift is against a source in Pt, from the density at the nucleus by a straight line that is fitted to the measured shifts of 12 sites. It misses those by nearly a fifth of their range, so the shift isn't given as a value."]}, "run_times": {"this_property": ["r²SCAN single point with electric field gradients (16 atoms, 704 k-points): 2.6 min on 4 vCPUs (Intel Xeon).", "r²SCAN single point with electric field gradients on a coarser k-mesh as a check (16 atoms, 324 k-points): 90 s on 4 vCPUs (Intel Xeon).", "r²SCAN single point (16 atoms, 324 k-points): 25 s on 16 vCPUs (Intel Xeon).", "Together these used 23 vCPU-minutes."]}}